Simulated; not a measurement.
{"step": "Al(CH3)* → Al* + CH3*", "covered_by": "Al(CH3)*, 8 in the cell, or 5.7 a nm²", "face": "Al₃Ti(110)", "about": "Part of a network of reactions for the thermal atomic layer deposition of Al3Ti on itself. The slab was cut from the crystal at rev-vdW-DF2's lattice (a = 3.833, c = 8.610 Å), and is 8.1 Å thick, with its lowest 57% of atoms held and Al outermost. In rev-vdW-DF2 it had the lowest surface energy of 23 endings of 9 low-index faces that aren't polar, each in its smallest cell, at chemical potentials midway between those of the film's equilibria with its two neighbouring solids. In rev-vdW-DF2's tests of this slab with Cl, CO and an adatom, a finer k-mesh than the energies' moved an energy of adsorption by up to 0.03 eV (1.9%), a wider cell (where the site was the same) by 0.007 eV (0.5%), and more held layers by 0.07 eV (4.5%), where the percentages are of those energies' mean size.", "method": "Plane-wave PAW DFT in our DFT code. rev-vdW-DF2 made the structures and vibrations, from starts that learned potentials proposed, and r²SCAN+rVV10, optB88-vdW and RPBE are single points on those structures. optB88-vdW is close kin to rev-vdW-DF2, so their agreement shows little. RPBE has no dispersion, so it binds large fragments too weakly, to the slab and to each other. A star marks what is adsorbed. Energies are electronic, with no zero-point energy unless they say so. PET-MAD ran with D3 dispersion. The slab is Al66Ti18, with its lowest 48 atoms held, in a cell of 1.40 nm² by 25 Å, with a dipole correction. Its k-mesh is 2×2 shifted for structures and 3×3 shifted for energies, which are extrapolated from a Gaussian smearing of 0.2 eV. Each energy had a search for lower electronic states. rev-vdW-DF2's also tested for a magnet, and the other methods have spin only where it found one. In a bond or a structure the slab's atoms are marked (s) and the layer's (l), and z is from the slab's highest atom under the layer alone. Atoms count as bonded within 1.22 times the sum of their covalent radii plus 0.1 Å, and hollows of different stacking aren't told apart. Wavenumbers are with the slab held still, so by the reduced mass the stretch of a bond to one of its atoms is too low, by up to about half where that atom is much the lighter. The layer is held still too, so the stretch of a heavy atom's bond to one of its light atoms can be several times too low. The layer's copies are spectators, and whatever the equation names is added to them. Every structure has that same count, which stay whole on the slab but are arranged anew, and its energy is taken against the layer alone, as its own search arranged it, which needn't be the lowest way. What is added can squeeze the spectators into the rest of a small cell, which can cost more than on a wide face at this coverage. Only a metal atom that is added, bare or in a complex, may bond to spectators, and not if one of its ligands is their like. Any other bond to one counts as another species, and so as another step. Whether such a layer would form, or last at a process's temperature, isn't tested here. Each reactant and product is at its lowest found, in a cell of its own with the whole layer.", "the_layer_alone_in_rev-vdW-DF2": {"copies_by_their_bonds": {"Al to 5 Al": 3, "Al to 4 Al and 1 Ti": 2, "Al to 2 Al": 2, "Al to 3 Al and 1 Ti": 1}, "contacts_of_bonding_length_between_copies": {"Al–Al": 6}}, "search": "The learned potential PET-MAD began 18 scans and 40 guesses with the bonds half made, tried tops in 64 further arrangements of the spectators, and refined the lowest. DFT tried 3 of its lowest paths, and a lower one may exist. Moves between sites, of the spectators too, are taken to be faster than the step.", "known_errors": ["Against 15 barriers of small molecules on Ru, Rh, Ir and NiAl, derived from measurements (three are those of functionals that match molecular beams, one of them RPBE), the mean absolute error was 0.41 eV (46% of the mean size) in rev-vdW-DF2, 0.50 (55%) in r²SCAN+rVV10, 0.35 (39%) in optB88-vdW and 0.16 (18%) in RPBE. On average rev-vdW-DF2 put the 7 from the gas 0.56 eV (77%) too low, the 5 splittings on the surface 0.29 eV (31%) too low and the 3 recombinations 0.28 eV (22%) too high. In rev-vdW-DF2, 29 differences between them of over 0.2 eV (0.87 on average) were 58% off, and 86% had the right sign. So rev-vdW-DF2 missed our pass mark (0.2 eV and 25%, with differences under 50% off and 85% right in sign). RPBE met it. Trends between faces are barely tested. No measured case had a halogen, a precursor or a large ligand, or was on Mo or a silicide.", "In all 26 whole reactions that were checked against tabulated enthalpies (of metal halides, carbonyls and RuO₄), all four methods put the way from the gaseous precursor to the film too far uphill, by a mean 1.6 to 1.9 eV a molecule (47% to 57% of the mean size). Their spread doesn't show this error, and how it's shared among the steps is unknown.", "That check is of clean faces. Among spectators only two values were checked, water's binding among O on Ru and CO's barrier to burning among O on Rh (with 0.44 of a layer, against the measured 0.5), and the mean absolute error was 0.18 eV (20% of the mean size) in rev-vdW-DF2, 0.33 (37%) in r²SCAN+rVV10, 0.18 (21%) in optB88-vdW and 0.27 (30%) in RPBE. These are too few for a pass.", "A lower arrangement may exist. A fragment that is no step's reactant has seldom had such a start.", "Of 161 random states and tops on covered faces, a search twice as long from another seed found one lower by over 0.1 eV for 29 (18%), by 1.12 eV at most, and only a higher one for 25. It found one for 1 of the 2 that had none.", "In 14 random cases with no spin in the narrower cells, VASP's r²SCAN+rVV10 gave the saddles' heights over their two ends within 0.008 eV of this program's on average (1.0% of their mean size), and 0.04 eV at worst."], "outcome": "The top is a saddle that was converged on DFT's forces, with a negative curvature along its mode. DFT relaxations from its two sides gave the structures before and after it. Those could stop at 0.05 eV/Å, so either may be a shelf and no true minimum.", "top_above_the_reactants_eV": {"covered": {"rev-vdW-DF2": 0.67, "r²SCAN+rVV10": 0.82, "optB88-vdW": 0.66, "RPBE": 0.66, "range": "0.16 eV, 23% of their mean size (0.16 eV without RPBE)"}, "clean": {"rev-vdW-DF2": 1.08, "r²SCAN+rVV10": 1.27, "optB88-vdW": 1.08, "RPBE": 1.22}}, "top_above_the_products_eV": {"covered": {"rev-vdW-DF2": 0.69, "r²SCAN+rVV10": 0.83, "optB88-vdW": 0.67, "RPBE": 0.63, "range": "0.20 eV, 28% of their mean size (0.16 eV without RPBE)"}, "clean": {"rev-vdW-DF2": 0.54, "r²SCAN+rVV10": 0.61, "optB88-vdW": 0.57, "RPBE": 0.67}}, "reaction_energy_eV": {"covered": {"rev-vdW-DF2": -0.02, "r²SCAN+rVV10": -0.01, "optB88-vdW": -0.01, "RPBE": 0.03, "range": "0.05 eV, of values near zero (0.01 eV without RPBE)", "signs": "too near zero to tell"}, "clean": {"rev-vdW-DF2": 0.54, "r²SCAN+rVV10": 0.65, "optB88-vdW": 0.51, "RPBE": 0.55}}, "rise_of_the_top_from_the_clean_face_eV": {"rev-vdW-DF2": -0.19, "r²SCAN+rVV10": -0.15, "optB88-vdW": -0.23, "RPBE": 0.04, "range": "0.27 eV, 177% of their mean size (0.08 eV without RPBE)", "signs": "differ, but only by RPBE's"}, "rates": {"about": "By transition-state theory, at kT/h over the highest in free energy of the top and the two sides, with no tunnelling, diffusion or count of equivalent paths. Where two fragments meet, a constant is per site, and is to be multiplied by both coverages. The adsorbate's atoms vibrate harmonically on a rigid slab, with imaginary modes and those under 50 cm⁻¹ raised to that, which understates the entropy of what is loosely bound. They leave out the layer's own vibrations and the entropy of its arrangements.", "°C": [200, 300, 400], "forward": {"rev-vdW-DF2_zero_point_change_to_the_top_eV": -0.03, "rev-vdW-DF2_prefactor_over_the_top_at_300_°C_per_s": "8.7e+11", "log10_rate_constant_per_s": {"rev-vdW-DF2": [5.1, 6.3, 7.2], "r²SCAN+rVV10": [3.5, 5.0, 6.0], "optB88-vdW": [5.2, 6.4, 7.2], "RPBE": [5.1, 6.3, 7.2], "range": [1.7, 1.4, 1.2], "range_without_RPBE": [1.7, 1.4, 1.2]}}, "backward": {"rev-vdW-DF2_zero_point_change_to_the_top_eV": -0.02, "rev-vdW-DF2_prefactor_over_the_top_at_300_°C_per_s": "3.8e+12", "log10_rate_constant_per_s": {"rev-vdW-DF2": [5.5, 6.8, 7.6], "r²SCAN+rVV10": [4.0, 5.5, 6.6], "optB88-vdW": [5.7, 6.9, 7.8], "RPBE": [6.1, 7.2, 8.0], "range": [2.1, 1.7, 1.4], "range_without_RPBE": [1.7, 1.4, 1.2]}}}, "in_rev-vdW-DF2": {"apart": {"Al(CH3)*": "Al to 5 Al", "Al*": "Al to 5 Al; Al to a spectator's Al (×2)", "CH3*": "C to 1 Al"}, "along_the_path": {"before": {"eV_against_the_top_on_the_structures_mesh": -0.36, "parting_Al1–C2_Å": 1.99, "bonded": "Al to 5 Al; Al to a spectator's Al"}, "top": {"eV_against_the_top_on_the_structures_mesh": 0.0, "parting_Al1–C2_Å": 2.3, "bonded": "Al to 4 Al; C to 1 Al; Al to a spectator's Al"}, "after": {"eV_against_the_top_on_the_structures_mesh": -0.52, "parting_Al1–C2_Å": 3.62, "bonded": "Al to 5 Al; C to 1 Al; Al to a spectator's Al (×2)"}}, "at_the_top": {"bonds_to_the_slab_Å": {"Al1–Al(s)": [2.6, 2.71, 2.78, 2.98], "C2–Al(s)": [2.17]}, "own_bonds_Å": {"Al1–C2": 2.3, "C2–H3": 1.1, "C2–H4": 1.11, "C2–H5": 1.11}, "bader_charge_e": -0.72, "bader_charges_e": {"Al1": 0.11, "C2": -0.88, "H3": 0.03, "H4": -0.01, "H5": 0.03}, "work_function_eV": {"the_layer_alone": 4.36, "with_it": 4.42}, "wavenumbers_cm-1": "67 136 173 191 200 244 361 469 639 1172 1370 1377 2868 2911 3012", "to_the_nearest_spectators_Å": ["Al1–Al(l) 2.63", "H4–H(l) 2.12", "H3–H(l) 2.22", "H5–H(l) 2.40"], "structure_Å": "Al1 0.00 0.00 1.15; C2 -0.96 -1.81 2.18; H3 -0.10 -2.12 2.78; H4 -1.49 -1.00 2.71; H5 -1.70 -2.64 2.22; Al(s) 0.55 0.15 -1.50; Al(s) 1.84 -1.95 -0.16; Al(s) -0.79 2.36 -0.09; Al(s) -0.86 -2.18 0.04; Al(l) 2.62 0.22 1.34; H(l) -3.49 -0.58 3.29; H(l) 1.13 -3.93 3.19; H(l) -3.05 -4.54 2.78"}}, "doubts": ["Some of these results are doubtful; see the notes after them."], "notes_on_the_results": {"doubts": ["On a rigid slab the saddle has no imaginary mode, so its lowest one is left out of the rates."]}, "run_times": ["a search for a fragment's layers with the learned potential PET-MAD (194 atoms): 8,854 s on 16 vCPUs (AMD EPYC).", "anneals by molecular dynamics, and relaxations with a learned potential, and not DFT (124 atoms): 138 s on one shared H100.", "relaxations with a learned potential, and not DFT (124 atoms): 2 s on one shared H100.", "rev-vdW-DF2 relaxation of a slab in our DFT code, 5 runs (124 atoms): 202 to 372 s each on 16 vCPUs (AMD EPYC, Intel Xeon).", "rev-vdW-DF2 single point on a slab in our DFT code, with a search for lower electronic states, 4 runs (124 to 129 atoms): 39 to 319 s each on 16 vCPUs (AMD EPYC, Intel Xeon).", "a search for a fragment's poses with the learned potential PET-MAD (89 atoms): 112 s on 16 vCPUs (AMD EPYC).", "a search for a step's saddles with the learned potential PET-MAD, 2 runs (89 to 129 atoms): 1,010 to 3,268 s each on 16 vCPUs (Intel Xeon).", "a search for a fragment's poses among spectators with the learned potential PET-MAD (129 atoms): 553 s on 16 vCPUs (AMD EPYC).", "rev-vdW-DF2 search for a saddle and its ends in our DFT code, with the learned potential PET-MAD choosing the steps (129 atoms): 1,483 s on 16 vCPUs (AMD EPYC).", "r²SCAN+rVV10 single point on a slab in our DFT code, with a search for lower electronic states, 2 runs (124 to 129 atoms): 100 to 127 s each on 16 vCPUs (AMD EPYC).", "optB88-vdW single point on a slab in our DFT code, with a search for lower electronic states, 2 runs (124 to 129 atoms): 47 to 100 s each on 16 vCPUs (AMD EPYC, Intel Xeon).", "RPBE single point on a slab in our DFT code, with a search for lower electronic states, 2 runs (124 to 129 atoms): 37 to 85 s each on 16 vCPUs (AMD EPYC, Intel Xeon).", "rev-vdW-DF2 force constants of an adsorbate by finite differences in our DFT code (129 atoms): 429 s on 16 vCPUs (AMD EPYC)."]}